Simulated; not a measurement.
{"material": "Fe(110) on Pt-ended PtCoO₂(0001) (delafossite structure)", "family": "metal films on metallic oxides", "design": {"metal": "Fe(110)", "substrate": "PtCoO2(0001):Pt"}, "interface": "Fe(110) on Pt-ended PtCoO₂(0001) (delafossite structure)", "metal_structure": "bcc", "model": "A clean film on a clean face, at 0 K. It is strained to a common cell with at least six of its atoms to a layer, and never to a smaller one or a multiple of that, even where the two lattices match, so it usually meets the face at many different sites. The work of adhesion is the work to part them, or twice the metal's surface energy if that is less. The contact angle follows from it by the Young–Dupré equation.", "method": "r²SCAN+rVV10 with PAW at 450 eV, in the DFT code. The learned potential PET-MAD searched for the face's reconstruction and the film's placing, and DFT relaxed the lowest that it found, with the ceramic's lower half held and the film's outer layers rigid. There is no dipole correction. Each material's crystal and surface energy, and an insulator's band edges, were calculated once beforehand, and aren't among this design's timed runs.", "check_against_measurements": {"summary": "No measurement of wetting was found for these crystals, so the values are unchecked. On insulating oxides and halides, the same method's changes were 0.73 J/m² off, against 0.84 for predicting none.", "properties": {}}, "warnings": ["This face's ending names its highest atoms, or an ionic crystal's highest cation, which needn't make up its whole outer plane.", "PET-MAD has no spin and distorts iron films, so this placing is little better than random. A defect left in the film can lower the work by about 0.25 J/m².", "The pair was screened for reactions by a potential with no spin, which can miss this metal's."], "caution": "Some of these results are doubtful; see the notes after them.", "work_of_adhesion_J_per_m2": 5.68, "work_to_part_J_per_m2": 6.0, "work_to_part_before_sides_relax_J_per_m2": 6.14, "work_to_part_by_PET_MAD_J_per_m2": 5.86, "given_back_as_sides_relax_J_per_m2": {"film": 0.06, "ceramic": 0.08}, "contact_angle_degrees": 0, "metal_surface_energy_J_per_m2": 2.84, "ceramic_surface_energy_mean_of_both_faces_J_per_m2": 2.87, "first_layer_above_highest_ceramic_atom_angstrom": 2.12, "first_layer_to_nearest_ceramic_atom": {"Fe–Pt": {"least_angstrom": 2.38, "mean_angstrom": 2.47, "film_atoms": 6, "film_atoms_near_the_least": 6, "near_means_within_angstrom": 0.35}, "Fe–O": {"least_angstrom": 4.44, "mean_angstrom": 4.48, "film_atoms": 6, "film_atoms_near_the_least": 6, "near_means_within_angstrom": 0.35}, "Fe–Co": {"least_angstrom": 5.28, "mean_angstrom": 5.39, "film_atoms": 6, "film_atoms_near_the_least": 6, "near_means_within_angstrom": 0.35}}, "in_the_top_angstrom_of_a_cell_of_the_bare_face": "1 Pt", "area_angstrom2": 34.2, "film_principal_strains": [0.0051, -0.0152], "angle_as_laid_between_film_shortest_in_plane_bond_and_face_shortest_repeat_degrees": 19.1, "k_mesh": [6, 4, 1], "crystals": ["PtCoO₂ is indexed in R-3m, with a = 2.811 Å, c = 17.763 Å, as DFT relaxed it. It started from the Materials Project's entry mp-19210, which PET-MAD relaxed first."], "structure_relaxed_by_PET_MAD": {"cell_angstrom": [[4.217, 2.435, 0.0], [-5.623, 4.869, 0.0], [0.0, 0.0, 28.719]], "elements": ["Pt", "Pt", "Pt", "Pt", "Pt", "O", "O", "O", "O", "O", "Co", "Co", "Co", "Co", "Co", "O", "O", "O", "O", "O", "Pt", "Pt", "Pt", "Pt", "Pt", "O", "O", "O", "O", "O", "Co", "Co", "Co", "Co", "Co", "O", "O", "O", "O", "O", "Fe", "Fe", "Fe", "Fe", "Fe", "Fe", "Fe", "Fe", "Fe", "Fe", "Fe", "Fe", "Fe", "Fe", "Fe", "Fe", "Fe", "Fe", "Fe", "Fe", "Fe", "Fe", "Fe", "Fe"], "positions_angstrom": [[-1.368, 4.08, 15.515], [0.056, 1.639, 15.473], [1.528, 4.06, 15.397], [-4.207, 4.054, 15.444], [2.855, 1.593, 15.383], [-1.408, 4.065, 13.339], [0.009, 1.638, 13.31], [1.414, 4.062, 13.308], [-4.218, 4.065, 13.316], [-2.815, 6.492, 13.292], [-2.811, 4.87, 12.349], [-1.401, 2.444, 12.352], [-0.003, 4.876, 12.358], [-5.621, 4.878, 12.349], [1.405, 2.441, 12.341], [-2.813, 3.248, 11.385], [2.816, 3.257, 11.38], [-0.001, 3.257, 11.384], [-1.404, 5.684, 11.385], [1.408, 0.815, 11.38], [-2.811, 3.246, 9.377], [2.811, 3.246, 9.377], [0.0, 3.246, 9.377], [-1.406, 5.681, 9.377], [1.406, 0.812, 9.377], [-2.808, 3.243, 7.394], [2.815, 3.243, 7.394], [0.003, 3.243, 7.394], [-1.402, 5.678, 7.394], [-4.214, 5.678, 7.394], [-1.402, 4.054, 6.388], [0.004, 1.619, 6.388], [1.41, 4.054, 6.388], [-4.213, 4.054, 6.388], [-2.807, 6.489, 6.388], [-2.807, 4.865, 5.5], [-1.402, 2.431, 5.5], [0.004, 4.865, 5.5], [-1.402, 7.3, 5.5], [1.41, 2.431, 5.5], [-1.606, 2.529, 17.561], [0.393, 1.038, 17.781], [-3.37, 4.235, 17.73], [0.293, 4.183, 17.491], [2.194, 2.664, 17.458], [-1.507, 5.88, 17.428], [-1.269, 4.311, 19.267], [0.695, 2.73, 19.317], [2.534, 1.111, 19.266], [-3.146, 2.724, 19.393], [-1.255, 1.142, 19.41], [0.609, -0.534, 19.417], [-1.823, 2.759, 21.201], [0.051, 1.136, 21.201], [-3.697, 4.382, 21.201], [0.285, 3.977, 21.201], [2.16, 2.354, 21.201], [-1.589, 5.6, 21.201], [-1.706, 4.18, 23.219], [0.168, 2.556, 23.219], [2.042, 0.933, 23.219], [-3.814, 2.962, 23.219], [-1.94, 1.339, 23.219], [-0.066, -0.284, 23.219]]}, "structure_relaxed_by_DFT": {"cell_angstrom": [[4.217, 2.435, 0.0], [-5.623, 4.869, 0.0], [0.0, 0.0, 28.719]], "elements": ["Pt", "Pt", "Pt", "Pt", "Pt", "O", "O", "O", "O", "O", "Co", "Co", "Co", "Co", "Co", "O", "O", "O", "O", "O", "Pt", "Pt", "Pt", "Pt", "Pt", "O", "O", "O", "O", "O", "Co", "Co", "Co", "Co", "Co", "O", "O", "O", "O", "O", "Fe", "Fe", "Fe", "Fe", "Fe", "Fe", "Fe", "Fe", "Fe", "Fe", "Fe", "Fe", "Fe", "Fe", "Fe", "Fe", "Fe", "Fe", "Fe", "Fe", "Fe", "Fe", "Fe", "Fe"], "positions_angstrom": [[-1.404, 4.084, 15.524], [0.008, 1.745, 15.475], [1.52, 4.052, 15.46], [-4.315, 4.071, 15.449], [2.813, 1.535, 15.466], [-1.408, 4.064, 13.321], [0.002, 1.635, 13.306], [1.41, 4.061, 13.307], [-4.224, 4.061, 13.304], [-2.813, 6.492, 13.306], [-2.812, 4.872, 12.348], [-1.405, 2.442, 12.347], [-0.002, 4.873, 12.352], [-5.624, 4.875, 12.348], [1.405, 2.439, 12.346], [-2.814, 3.249, 11.378], [2.812, 3.253, 11.376], [0.0, 3.252, 11.377], [-1.407, 5.684, 11.378], [1.404, 0.815, 11.376], [-2.811, 3.246, 9.377], [2.811, 3.246, 9.377], [0.0, 3.246, 9.377], [-1.406, 5.681, 9.377], [1.406, 0.812, 9.377], [-2.808, 3.243, 7.394], [2.815, 3.243, 7.394], [0.003, 3.243, 7.394], [-1.402, 5.678, 7.394], [-4.214, 5.678, 7.394], [-1.402, 4.054, 6.388], [0.004, 1.619, 6.388], [1.41, 4.054, 6.388], [-4.213, 4.054, 6.388], [-2.807, 6.489, 6.388], [-2.807, 4.865, 5.5], [-1.402, 2.431, 5.5], [0.004, 4.865, 5.5], [-1.402, 7.3, 5.5], [1.41, 2.431, 5.5], [-1.624, 2.634, 17.615], [0.332, 1.036, 17.721], [-3.324, 4.401, 17.638], [0.396, 3.936, 17.627], [2.344, 2.4, 17.665], [-1.296, 5.676, 17.603], [-1.451, 4.163, 19.657], [0.408, 2.531, 19.702], [2.303, 0.924, 19.698], [-3.554, 2.939, 19.681], [-1.693, 1.312, 19.702], [0.2, -0.321, 19.714], [-1.547, 2.739, 21.718], [0.327, 1.116, 21.718], [-3.421, 4.362, 21.718], [0.561, 3.956, 21.718], [2.436, 2.333, 21.718], [-1.313, 5.579, 21.718], [-1.43, 4.159, 23.736], [0.444, 2.536, 23.736], [2.319, 0.913, 23.736], [-3.538, 2.942, 23.736], [-1.664, 1.318, 23.736], [0.21, -0.305, 23.736]]}, "work_of_adhesion_is_capped": "The calculated work to part is larger than the metal's own work of cohesion, so the work of adhesion is the latter. The work to part is the interface's, and a margin of under about 0.1 J/m² doesn't settle which would break first.", "notes_on_the_results": {"known_limit": "There is no Hubbard U, and no spin unless the metal is a magnet, so the oxide's metal ions at the cut face may be poorly described. ", "warnings": ["Some of the ceramic's atoms have moments in the joined cell, so its bare slab was relaxed with spin too, from those moments. That lowered it by 0.50 J/m², with moments that ended at up to 0.55 μB. The work to part allows for this, though only roughly, since the two cells' moments needn't be arranged alike. The ceramic's surface energy doesn't."]}, "run_times": ["search of a film's placings with PET-MAD (64 atoms): 60 s on 16 vCPUs (AMD EPYC).", "r²SCAN+rVV10 relaxation of a slab, 7 runs (24 to 64 atoms): 50 to 1,143 s each on 16 vCPUs (AMD EPYC, Intel Xeon)."]}